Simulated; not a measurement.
{"formula": "Li2Mn5O10", "space_group": "P-1", "property": "orbital make-up of the electronic states", "method": {"name": "r²SCAN+U (U = 1.7 eV on Mn), with Löwdin's projections of the states", "program": "our DFT code", "known_error": "In our tests on eleven compounds of Cr to Ni, VASP's U, which acts on other orbitals than our DFT code's, gave the d states 1 to 9 points more of the valence edge, in one made the lowest empty state another band's, and moved the d states' centre up by up to 0.4 eV and the anion's p down by up to 0.6 in the five where those were compared, while another choice of orbitals often changes a share by 10 to 60% of itself."}, "notes": ["Our DFT code projects the states on free atoms' orbitals, made orthogonal by Löwdin's method, and our own script averages over energy, so counts and shares are approximate.", "A shell's centre is the mean energy of the middle 80% of its filled states, over all its element's atoms, and its marks are the means around their 10% and 90% points. Its count includes its share of the bonds, so a formally empty shell has one too.", "What a shell has below the lowest energy that is counted, as in the 2s bands of N, O and F, is left out, so its count can be short.", "Energies are from the valence-band top, and states are counted down to −12 eV. A shell may have gaps between its marks, so its centre is a mean and needn't be a level. Weight in a distant band can pull a mark far out, and the centre too.", "The U lowers the filled states of the shell that it acts on and raises the empty ones, so these figures depend on its size.", "The shares of the highest filled and the lowest empty state are means over any states that are degenerate with them. Those within 0.3 eV can differ, since a flatter band nearby can outweigh that state.", "The rest of the states lies in shells that aren't named, such as most elements' outer s, or in no orbital, as between the atoms. Most metals' empty p shells aren't projected on, so their neighbours' counts and shares take in part of that weight.", "The remaining notes are on the crystal's structure and ground state.", "In our tests on oxides, the gap in r²SCAN with a U missed measured ones by 0.5 eV on average, and was about as often too wide as too narrow.", "r²SCAN+U can choose the wrong magnetic order, or give one to a crystal that really has none."], "caution": "The crystal's structure or ground state is in some doubt; see the notes after the results.", "values": {"filled_shells": {"Mn 3d": {"electrons_per_atom": 4.9, "centre_eV": -4.43, "lower_mark_eV": -6.8, "upper_mark_eV": -1.8}, "O 2p": {"electrons_per_atom": 5.0, "centre_eV": -3.89, "lower_mark_eV": -6.3, "upper_mark_eV": -1.7}}, "shares_within_0.3_eV_of_the_valence_band_top_percent": {"Mn 3d": 52, "O 2p": 41, "the rest": 6}, "shares_within_0.3_eV_of_the_conduction_band_bottom_percent": {"Mn 3d": 55, "O 2p": 38, "the rest": 8}, "shares_of_the_highest_filled_state_percent": {"Mn 3d": 51, "O 2p": 44, "the rest": 6}, "shares_of_the_lowest_empty_state_percent": {"Mn 3d": 57, "O 2p": 34, "the rest": 9}}, "structure": {"cell": {"a": 4.933, "b": 5.333, "c": 7.524, "alpha": 110.22, "beta": 100.44, "gamma": 101.8}, "sites": [["Li", "2i", 0.4553, 0.7347, 0.5925], ["Mn", "1a", 0, 0, 0], ["Mn", "2i", 0.1007, 0.2062, 0.6839], ["Mn", "2i", 0.3063, 0.6055, 0.1099], ["O", "2i", 0.0498, 0.5686, 0.8583], ["O", "2i", 0.1157, 0.8484, 0.5556], ["O", "2i", 0.2275, 0.9384, 0.2316], ["O", "2i", 0.3399, 0.2459, 0.9406], ["O", "2i", 0.457, 0.3931, 0.6677]], "relaxed_in": "r²SCAN+U (U = 1.7 eV on Mn)", "starting_structure": "a calculated one from the Alexandria database"}, "ground_state": {"method": "r²SCAN+U", "program": "our DFT code", "energy_above_hull_meV_per_atom": 50, "magnetic_order": "antiferromagnetic"}, "notes_on_the_results": {"notes": ["The remaining notes are on the crystal's structure and ground state.", "Learned potentials relaxed some other structures of this formula and put them higher, and DFT didn't calculate them, so one may still be lower."]}, "run_times": {"this_property": ["Our DFT code, r²SCAN+U single point with density of states (34 atoms, 75 k-points, 528-point k-mesh for the density of states, spin-polarised): 5.2 min on 16 vCPUs (Intel Xeon)."]}}